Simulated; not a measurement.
{"formula": "C15H13Cl2CoN5S", "space_group": "P-1", "property": "relaxed structure and formation energy", "method": {"name": "r²SCAN+rVV10", "program": "dft", "known_error": "On molecular and organic crystals with hydrogen in our tests, none with a Hubbard U, it put 14 formation energies 0.1 eV per atom below their measured enthalpies, and made volumes 5% too small, on average. Its competing phases and elements may have used any of our builds. Put on one zero, their energies agreed within 0.13 meV per atom in nine of ten, but about one magnetic run in fifty ended in another state."}, "notes": ["The hull is built from a list of measured and predicted phases of these elements, in the same method. Most of those were relaxed by a learned potential and then loosely by DFT, which in a few left the potential's cell as it was.", "In our tests the cohesive energies of 22 transition metals missed by 0.4 eV per atom on average, and a compound carries its elements' errors in proportion.", "The formation energy leaves out zero-point energy, which matters with so much hydrogen.", "The cohesive energy is relative to free atoms, and not to free molecules.", "An organic compound can lie far above the hull and still keep, since its bonds change only over high barriers.", "The groups are judged by their atoms' distances, and leave out bonds to metals.", "A label such as C1 counts that element's sites, in the structure's order.", "Our list of phases has no other structure of this formula, so none was compared.", "Without a U, the gap in r²SCAN+rVV10 of a compound with moments on an open d shell can be several times too narrow.", "r²SCAN+rVV10 can choose the wrong magnetic order, or give one to a crystal that really has none."], "caution": "Some of these results are doubtful; see the notes after them.", "structure": {"cell": {"a": 8.274, "b": 8.783, "c": 13.354, "alpha": 78.03, "beta": 80.05, "gamma": 67.76}, "sites": [["Co", "2i", 0.1874, 0.1005, 0.1897], ["C", "2i", 0.0157, 0.7184, 0.2419], ["C", "2i", 0.0483, 0.7818, 0.32], ["C", "2i", 0.0892, 0.1381, 0.6112], ["C", "2i", 0.178, 0.8683, 0.8567], ["C", "2i", 0.1562, 0.2654, 0.7636], ["C", "2i", 0.2079, 0.5986, 0.6605], ["C", "2i", 0.2138, 0.3677, 0.9911], ["C", "2i", 0.2605, 0.1221, 0.6193], ["C", "2i", 0.2662, 0.682, 0.5702], ["C", "2i", 0.2963, 0.1867, 0.6959], ["C", "2i", 0.3207, 0.5263, 0.737], ["C", "2i", 0.3481, 0.8461, 0.8815], ["C", "2i", 0.4322, 0.6924, 0.5578], ["C", "2i", 0.4581, 0.379, 0.3638], ["C", "2i", 0.4864, 0.5368, 0.7272], ["N", "2i", 0.0429, 0.884, 0.8356], ["N", "2i", 0.155, 0.2803, 0.9428], ["N", "2i", 0.19, 0.3293, 0.8449], ["N", "2i", 0.2639, 0.4444, 0.8326], ["N", "2i", 0.2819, 0.4703, 0.9222], ["H", "2i", 0.0649, 0.0843, 0.552], ["H", "2i", 0.1191, 0.6598, 0.1854], ["H", "2i", 0.0767, 0.5946, 0.672], ["H", "2i", 0.181, 0.7732, 0.3247], ["H", "2i", 0.1801, 0.7414, 0.51], ["H", "2i", 0.34, 0.9424, 0.9244], ["H", "2i", 0.3673, 0.0561, 0.5669], ["H", "2i", 0.3304, 0.3673, 0.3729], ["H", "2i", 0.4012, 0.7248, 0.9289], ["H", "2i", 0.436, 0.8515, 0.8109], ["H", "2i", 0.4294, 0.1714, 0.7055], ["H", "2i", 0.4322, 0.5201, 0.21], ["H", "2i", 0.4748, 0.7583, 0.4867], ["S", "2i", 0.208, 0.3539, 0.1213], ["Cl", "2i", 0.2306, 0.0802, 0.3543], ["Cl", "2i", 0.3875, 0.8801, 0.128]], "relaxed_in": "r²SCAN+rVV10", "before_relaxation": {"source": "a measured one from the Crystallography Open Database", "space_group": "P-1", "cell": {"a": 8.479, "b": 9.071, "c": 13.536, "alpha": 77.03, "beta": 80.74, "gamma": 67.56}, "sites": [["Co", "2i", 0.1979, 0.0994, 0.1897], ["C", "2i", 0.0043, 0.7101, 0.2433], ["C", "2i", 0.0369, 0.7702, 0.3197], ["C", "2i", 0.0949, 0.1544, 0.6139], ["C", "2i", 0.161, 0.866, 0.866], ["C", "2i", 0.1617, 0.2732, 0.7633], ["C", "2i", 0.2099, 0.6083, 0.6657], ["C", "2i", 0.2209, 0.3654, 0.9898], ["C", "2i", 0.2597, 0.1374, 0.6231], ["C", "2i", 0.2635, 0.6936, 0.5783], ["C", "2i", 0.295, 0.1969, 0.6989], ["C", "2i", 0.3228, 0.5284, 0.7379], ["C", "2i", 0.3266, 0.8422, 0.894], ["C", "2i", 0.424, 0.697, 0.5647], ["C", "2i", 0.4659, 0.3809, 0.361], ["C", "2i", 0.4844, 0.5324, 0.7271], ["N", "2i", 0.0335, 0.8835, 0.8413], ["N", "2i", 0.1636, 0.2818, 0.9413], ["N", "2i", 0.1969, 0.3328, 0.8445], ["N", "2i", 0.2683, 0.4445, 0.8328], ["N", "2i", 0.2858, 0.467, 0.9224], ["H", "2i", 0.0719, 0.1147, 0.5624], ["H", "2i", 0.0922, 0.6598, 0.1976], ["H", "2i", 0.1, 0.6054, 0.6752], ["H", "2i", 0.1484, 0.7597, 0.3264], ["H", "2i", 0.1887, 0.7496, 0.5278], ["H", "2i", 0.3163, 0.9252, 0.9306], ["H", "2i", 0.348, 0.0857, 0.5782], ["H", "2i", 0.3572, 0.3753, 0.3699], ["H", "2i", 0.3713, 0.7379, 0.9364], ["H", "2i", 0.4029, 0.8478, 0.8338], ["H", "2i", 0.4066, 0.1855, 0.7061], ["H", "2i", 0.4414, 0.5221, 0.222], ["H", "2i", 0.4594, 0.7529, 0.5044], ["S", "2i", 0.2139, 0.3514, 0.1188], ["Cl", "2i", 0.2242, 0.0773, 0.3548], ["Cl", "2i", 0.3883, 0.884, 0.1307]]}}, "values": {"formation_energy_eV_per_atom": -0.005, "energy_above_hull_meV_per_atom": 321, "cohesive_energy_eV_per_atom": 4.89, "band_gap_eV": 1.56, "gap_is_direct": false, "least_direct_gap_eV": 1.58, "density_g_per_cm3": 1.62, "volume_Å3_per_atom": 11.81, "magnetic_order": "antiferromagnetic", "kind_of_order_is_decided_in_this_method": false, "net_moment_μB_per_formula_unit": 0.0, "covalent_groups_of_non_metals_per_formula_unit": {"C13H10N4S": 1, "C2H3N": 1}, "dimensions_of_bonding": 0, "is_polar": false, "nearest_neighbours_Å": {"C–H": 1.08, "C–N": 1.15, "N–N": 1.31, "C–C": 1.39, "C–S": 1.71, "Co–N": 1.94, "Co–Cl": 2.22}, "neighbours": {"Co": "1 N at 1.94 Å, 2 Cl at 2.22 and 2.25 Å and 1 S at 2.28 Å [CoNCl₂S tetrahedron, angles 101 to 117°]", "C1, C2, C3, C6, C8, C9, C10, C13, C14 and C15": "1 H at 1.08 Å and 2 C at 1.39 Å (C–C–C 118 to 121°)", "C4": "1 N at 1.15 Å and 1 C at 1.43 Å (N–C–C 179°)", "C5 and C11": "2 C at 1.39 Å and 1 N at 1.43 Å", "C7": "2 N at 1.35 and 1.36 Å (111° apart) and 1 S at 1.71 Å", "C12": "3 H at 1.09 Å and 1 C at 1.43 Å", "N1": "1 C at 1.15 Å and 1 Co at 1.94 Å (C–N–Co 175°)", "N2 and N5": "1 N at 1.31 Å and 1 C at 1.35 to 1.36 Å (N–N–C 104°)", "N3 and N4": "2 N at 1.31 to 1.34 Å and 1 C at 1.43 Å", "H1, H2, H3, H4, H5, H6, H7, H8, H9, H10, H11, H12 and H13": "1 C at 1.08 to 1.09 Å", "S": "1 C at 1.71 Å and 1 Co at 2.28 Å (C–S–Co 105°)", "Cl1 and Cl2": "1 Co at 2.22 to 2.25 Å"}, "lowest_mixture_of_other_formulas": [{"formula": "C", "share_of_atoms": 0.378}, {"formula": "NH4Cl", "space_group": "P-43m", "share_of_atoms": 0.324, "formation_energy_eV_per_atom": -0.706, "structure_is_from": "the Materials Project"}, {"formula": "C3H6N6", "space_group": "P2_1/c", "share_of_atoms": 0.135, "formation_energy_eV_per_atom": -0.23}, {"formula": "NH3", "space_group": "P2_13", "share_of_atoms": 0.108, "formation_energy_eV_per_atom": -0.365, "structure_is_from": "the Materials Project"}, {"formula": "CoS", "space_group": "F-43m", "share_of_atoms": 0.054, "formation_energy_eV_per_atom": -0.494, "structure_is_from": "our own calculations"}], "energy_above_that_mixture_meV_per_atom": 321}, "measured": ["Measured at 298 K: a = 8.479 Å, b = 9.071 Å, c = 13.536 Å, α = 77.03°, β = 80.74° and γ = 67.56° (Chem.Commun., 2015; COD 7116574). The relaxed volume is 6.5% smaller. In the measured cell, the relaxed fractional coordinates put every atom but H within 0.24 Å of its measured place, and every H within 0.39 Å. A measured place of H is often rough, above all where it was found with X-rays, which hardly see H and put it too near the atom that it is bonded to. One C atom's nearest N in the measured crystal lies at 1.13 Å, and in the relaxed one those two lie 1.15 Å apart. Either the calculation or the measurement may be at fault, since published coordinates are often much less sure than the cell."], "notes_on_the_results": {"notes": ["DFT reaches this structure both by itself and after a learned potential has taken the relaxation's first steps. No distortion of lower symmetry was looked for, except any that an order of spins or orbitals brings, so the crystal may be unstable against one.", "The lowest orders that were compared lie within 1 meV per magnetic atom of each other, so in this method the crystal would order only below about 10 K, if at all, unless other pairs of spins couple more strongly.", "Its volume ends 6% smaller than in the measured structure from which it began. The calculation leaves out thermal and zero-point expansion.", "The strongest bonds, judged by their lengths, form separate CoC₁₅N₅H₁₃SCl₂ groups, and the shortest contact between those is H–H at 2.20 Å. Between atoms other than H it is C–N at 3.14 Å.", "The formation energy is relative to ferromagnetic fcc Co (lower in r²SCAN+rVV10 than its usual form), graphite, N₂ molecules, H₂ molecules, orthorhombic S₈ and Cl₂ molecules.", "The magnetic order is undecided, since the lowest states are too close to rank with confidence.", "The band gap is indirect, from the zone-boundary point k = (0.5, 0, 0) to the zone-boundary point k = (0, 0.5, 0). The least direct gap lies at the zone-boundary point k = (0, 0.5, 0). Here k is in the reciprocal axes of the conventional cell."]}, "run_times": {"relaxation_and_ground_state": ["The learned potential PET-OMat, first guess at the structure, which DFT may not use (74 atoms): 40 s on 4 vCPUs (Intel Xeon).", "r²SCAN+rVV10 single point, 24 runs: from 10 s (74 atoms, 8 k-points, light settings) to 36 s (148 atoms, 6 k-points, spin-polarised, light settings) on 16 vCPUs, summing to 8.7 min.", "r²SCAN+rVV10 relaxation, 5 runs (74 atoms, spin-polarised): from 37 s (24 k-points, 2 steps) to 2.6 min (60 k-points, 2 steps) on 16 vCPUs (Intel Xeon), summing to 10 min.", "r²SCAN+rVV10 single point with band energies, 2 runs (74 atoms, 60 k-points, spin-polarised): 3.5 min (bands at 95 k-points) and 6.6 min (bands at 60 k-points) on 16 vCPUs (Intel Xeon).", "Together these used 7.8 vCPU-hours."]}}